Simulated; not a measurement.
{"formula": "Co5Zn3", "space_group": "Cmmm", "property": "optical response and colour of a metal", "method": {"name": "r²SCAN", "program": "dft", "known_error": "In our tests on 21 metals, its reflectance near 633 nm missed the measured one by 4 percentage points in the median, but by 19 to 28 in copper, TiN and AuAl₂, and in an earlier test by 38 in VN."}, "notes": ["The spectrum is that of independent particles, without local fields or spin–orbit coupling. The free electrons' damping isn't calculated, but taken as 0.1 eV. The transitions between bands are smeared by 0.1 eV, and their lifetimes, which would smooth peaks and dips, are left out.", "A reflectance is a flat surface's at normal incidence, and the colour is that of its mirror reflection in daylight. They and ε are means over polarisations. The film is free-standing and has that mean ε, and the sunlight is AM1.5G. The sphere is far smaller than the wavelength, and a value for a range is a mean over photon energy.", "These are the figures of the magnetic order that is given, and can change much with that order. The plasma energy and colour can be far off if the moments are false.", "The lowest plasmon is taken as the first energy at which ε₁ rises through zero with an ε₂ under 2, or under 5 if that zero is sharp. The strongest peak of energy loss can lie far higher. Over 8 eV ε₁ often grazes zero, so the plasmon can be many eV wide, and another zero could have counted. Its energy hasn't been tested against measurement.", "The remaining notes are on the crystal's structure and ground state.", "r²SCAN puts the magnetic metals Cr, Fe and Co too low in energy beside many of their compounds, so one that has been made can seem unstable, most of all where that element is among its competing phases.", "r²SCAN can give a metal moments that are too large, or that the real one lacks, and can choose the wrong order."], "structure": {"cell": {"a": 7.472, "b": 6.98, "c": 3.61}, "sites": [["Co", "2a", 0, 0, 0], ["Co", "4e", 0.25, 0.25, 0], ["Co", "4h", 0.2432, 0, 0.5], ["Zn", "2b", 0.5, 0, 0], ["Zn", "4j", 0, 0.2476, 0.5]], "relaxed_in": "r²SCAN", "starting_structure": "a calculated one from the Alexandria database"}, "values": {"unscreened_plasma_energy_of_free_electrons_eV": 5.44, "least_unscreened_plasma_energy_over_polarisations_eV": 4.95, "polarisation_of_plasmon_and_onset": "along a", "lowest_plasmon_eV": 14.63, "interband_onset_eV": null, "reflectance_percent": {"450 nm": 57, "550 nm": 62, "633 nm": 65, "650 nm": 65}, "permittivity_at_633_nm": {"ε1": -9.8, "ε2": 19}, "interband_ε2": {"0.5 eV": 81, "0.75 eV": 60, "1 eV": 41, "1.25 eV": 30, "1.5 eV": 24, "2 eV": 18, "3 eV": 10, "5 eV": 7.6}, "plasmonic_quality_−ε1/ε2_at_633_nm": 0.5, "colour_CIELAB": {"L*": 83, "a*": 1, "b*": 4, "C*": 4}, "sunlight_absorbed_by_an_opaque_piece_percent": 32, "daylight_through_a_10_nm_film_percent": 25, "width_of_hyperbolic_range_eV": 0.0, "absorption_of_a_small_sphere_in_water_um2_per_um3": {"400 to 700 nm": 18, "700 to 1350 nm": 4.2}, "mean_interband_ε2_from_800_to_2500_nm": 45}, "ground_state": {"method": "r²SCAN", "program": "dft", "energy_above_hull_meV_per_atom": 89, "magnetic_order": "ferromagnetic"}, "notes_on_the_results": {"notes": ["The free electrons' plasma energy is 5.44 eV (6.0 along a, 4.9 along b and 5.3 along c). The plasmon is given for light polarised along a, where the crystal conducts best. That polarisation's ε₁ first rises through zero at 4.56 eV, but with an ε₂ of 6.5 that is too damped to count as a plasmon. The lowest zero that is sharp, or has little loss, is the plasmon at 14.63 eV.", "Up to 8 eV, the mean ε₂ of the transitions between bands has a local peak of 8.7 at 5.4 eV. For light polarised along a, the ε₂ of the transitions between bands is already over 1 at 0.3 eV, the lowest energy that is looked at, so no onset is given. A clear window, in which it stays under 1 just above the plasmon, is looked for only where the plasmon lies under 5 eV.", "At 633 nm, depending on the polarisation, it reflects 65% along a, 62% along b and 67% along c, a contrast of 5 points.", "Between 0.5 and 5 eV, a small sphere of it in water absorbs with its most prominent peak at 4.00 eV, where its cross-section for each volume is 64 μm² per μm³ and ε is −2.2 + 5.7i for the polarisation that absorbs most. The sphere's plasmon needs ε₁ near −3.5 and a small ε₂.", "From 4.31 eV to 4.56 eV, ε₁ is negative for one polarisation and positive for another, and that is the widest of several such stretches. But to count as hyperbolic it has to be larger in size than ε₂ in both, and no such range is 0.05 eV wide. Within that stretch it comes nearest at 4.42 eV, where ε is −0.15 + 6.4i along a, −0.36 + 7.0i along b and 0.35 + 6.7i along c.", "The remaining notes are on the crystal's structure and ground state.", "The search of magnetic orders also led to another form, with space group Cmmm and 11.78 Å³ per atom, which is 18 meV per atom lower, and which the energy above the hull doesn't count."]}, "run_times": {"this_property": ["r²SCAN single point with independent-particle optics (8 atoms, 882 k-points, 441-point k-mesh for the optics, 123 bands, k·p interpolation between the k-points, spin-polarised): 77 s on 16 vCPUs (AMD EPYC)."]}}